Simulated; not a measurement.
{"formula": "VO", "space_group": "R-3m", "property": "sound speeds, the Debye temperature, and rough estimates of the thermal conductivity", "method": {"name": "Christoffel's equation for sound, starting from the crystal as relaxed in vdW-DF3-opt2", "program": "VASP 6.6.1", "run_in": "vdW-DF3-opt2", "by_quantity": ["Debye temperature, longitudinal speed of sound, transverse speed of sound: vdW-DF3-opt2, from the elastic constants"], "in_general": "The elastic constants, from strained cells in the ground state's own method, give the speeds and the Debye temperature. Cahill's model gives the conductivity of a glass, and Slack's formula a rough one for the crystal, with no scattering calculated and the anharmonicity guessed from Poisson's ratio. In our test on 51 measured crystals, with r²SCAN's elastic constants, Slack's was typically off by a factor of 2.6, either way. The ground state's own program gives the stresses. Our own scripts fit the elastic constants to them, and apply the published formulas.", "caveats": ["Real VO has many of both its V and its O sites empty. This is the ideal structure, with none empty."]}, "values": {"longitudinal_sound_speed_of_a_polycrystal_in_km/s": 7.61, "shear_sound_speed_of_a_polycrystal_in_km/s": 4.22, "Debye_mean_of_the_sound_speeds_in_km/s": 4.49, "highest_sound_speed_in_any_direction_in_km/s": 9.37, "lowest_sound_speed_in_any_direction_in_km/s": 2.81, "acoustic_impedance_of_a_polycrystal_in_MRayl": 45.5, "Debye_temperature_from_the_elastic_constants_in_K": 636, "least_lattice_thermal_conductivity_at_300_K_by_Cahill's_model_in_W/(m_K)": 1.51, "lattice_thermal_conductivity_at_300_K_by_Slack's_formula_in_W/(m_K)": 44.2}, "structure": {"cell": {"a": 3.169, "c": 6.412}, "sites": [["V", "3a", 0, 0, 0], ["O", "3b", 0, 0, 0.5]], "relaxed_in": "vdW-DF3-opt2", "starting_structure": "a calculated one from the Materials Project"}, "notes_on_the_results": {"notes": ["Sound, from the elastic constants by VASP's vdW-DF3-opt2: in a polycrystal 7.61 km/s lengthwise and 4.22 in shear, from a bulk modulus of 204 GPa, a shear modulus of 107 GPa and a density of 5.98 g/cm³. Its acoustic impedance is 45.5 MRayl.", "The three waves' speeds in km/s are 8.45, 6.13 and 2.81 along a; 6.62, 4.93 and 4.93 along c. Over all directions they range from 2.81 to 9.37.", "Debye temperature: 636 K, from a mean speed of 4.49 km/s, which is over the single crystal's directions and weights the slowest waves most.", "Cahill's model gives 1.51 W/(m K) at 300 K for the conductivity that its lattice would have as a glass, which is roughly the least that it could have.", "Slack's formula gives 44 W/(m K) at 300 K, for 2 atoms in the primitive cell and a Grüneisen parameter of 1.64, which is only guessed from Poisson's ratio, 0.28. No scattering of phonons was calculated."]}, "run_times": {"this_calculation": ["The learned potential PET-OMat, finite-difference Hessian to precondition DFT's relaxation, 5 runs (4 atoms): 1 s each on 4 vCPUs (AMD EPYC), summing to 5 s.", "VASP, vdW-DF3-opt2 relaxation in a fixed cell for the elastic constants, 5 runs (4 atoms, 1,600 k-points, spin-polarised, 1 step): 72 s to 3.8 min each on 16 vCPUs, summing to 13 min.", "Together these used 3.4 vCPU-hours."]}}